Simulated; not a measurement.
{"formula": "KSrBiCl6", "space_group": "P-31c", "property": "effective masses", "method": {"name": "r²SCAN+rVV10 without spin–orbit coupling or phonons, as the bare bands' conductivity masses, averaged over each edge's carriers at 300 K", "program": "The DFT code and BoltzTraP2 26.3.1"}, "notes": ["A carrier's mass is the harmonic mean over directions.", "The distance to the next band is the least at one k-point, among the states within 0.1 eV of the edge.", "A density-of-states mass gives the effective density of states at 300 K, and can lie under the conductivity mass where a band isn't parabolic.", "Spin–orbit coupling on its heavy atoms can change the masses markedly.", "Coordinates of k are in the reciprocal axes of the conventional cell.", "The remaining notes are on the crystal's structure and ground state.", "Without spin–orbit coupling, the gap in r²SCAN+rVV10 of a compound of Pb, Bi or Po can be far wider than the real one, as it is in PbTe and Bi₂Te₃.", "With spin–orbit coupling a gap in r²SCAN+rVV10 is usually too narrow, so it needn't be nearer the real one than the gap without."], "caution": "Some of these results are doubtful; see the notes after them.", "structure": {"cell": {"a": 7.329, "c": 12.602}, "sites": [["K", "2b", 0, 0, 0], ["Sr", "2c", "1/3", "2/3", 0.25], ["Bi", "2d", "2/3", "1/3", 0.25], ["Cl", "12i", 0.0174, 0.37, 0.6284]], "relaxed_in": "r²SCAN+rVV10", "starting_structure": "a calculated one from the Alexandria database"}, "values": {"electron_mass_mₑ": 4.5, "electron_masses_by_direction_mₑ": {"in the ab plane": 3.7, "along c": 8.5}, "electron_density_of_states_mass_mₑ": 3.9, "effective_density_of_conduction_states_at_300_K_per_cm3": 1.9e+20, "conduction_bottom_at": "Γ", "distance_to_the_next_conduction_band_eV": 0.0, "hole_mass_mₑ": 34, "hole_masses_by_direction_mₑ": {"in the ab plane": 34, "along c": 33}, "hole_density_of_states_mass_mₑ": 22, "effective_density_of_valence_states_at_300_K_per_cm3": 2.6e+21, "valence_top_at": "near k = (0.38, 0, 0)", "distance_to_the_next_valence_band_eV": 0.0}, "ground_state": {"method": "r²SCAN+rVV10", "program": "dft", "energy_above_hull_meV_per_atom": 49, "magnetic_order": "none"}, "notes_on_the_results": {"notes": ["HSE06 puts the valence top at M, so the holes' masses may differ from these.", "With spin–orbit coupling the conduction bottom is at a point near k = (0.33, 0.33, 0.33), so the electrons' masses may differ from these.", "The interpolation failed our checks on a uniform k-mesh of 144 points, so these masses are from one of 320, with any finer points near the band edges."], "on_the_method": {"known_error": "We have no test on bands as narrow as its electrons' and holes', whose masses depend strongly on the functional, and whose real carriers often hop as small polarons."}}, "run_times": {"this_property": ["r²SCAN+rVV10 single point with band energies, 10 runs (18 atoms, 32 k-points): from 7 s (bands at 12 k-points) to 53 s (bands at 320 k-points) on 16 vCPUs, summing to 4.2 min.", "r²SCAN+rVV10 single point with band energies, 2 runs (18 atoms, 32 k-points, bands at 1 k-point): 19 to 21 s each on 4 vCPUs (Intel Xeon).", "BoltzTraP2, band interpolation and Boltzmann transport, 2 runs (18 atoms, 8 bands): 5 s (57 irreducible k-points) and 5 s (209 irreducible k-points) on 4 vCPUs (Intel Xeon).", "Together these used 70 vCPU-minutes."]}}